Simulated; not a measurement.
{"series": "The residual resistivity of amorphous Cu–N", "what_changes": "the share of N", "about": "These values are gathered from the members' own records, and the series may have further members that aren't given here. A pair of members is compared in the methods that have both. The methods disagree on it if two put it in opposite orders, each by more than any stated margin, and it's otherwise too close to tell if one is within that margin. Signs are counted likewise. A percentage is null where the mean size is within the margin. Agreement between methods doesn't show that they're right.", "quantities": [{"quantity": "the residual resistivity, in µΩ·cm", "methods_and_checks": ["The Kubo–Greenwood formula on plane-wave DFT in VASP, with our own extrapolation from an added scattering rate η to none, in three glasses of about 140 atoms that a learned potential quenched, with their atoms at rest after relaxations by a learned potential and then PBEsol. The cells' scatter leaves a value unsure by several per cent or more, in all the methods alike, so close members' order is unsure. We haven't tested the size of the glass's cell, or the speed of its quench. This method missed its lab check on glasses. r²SCAN (or PBEsol, for one with moments) was off by a factor of 1.5 on average, where our limit for passing is 1.35, against the measured resistivities of 14 amorphous alloys of transition metals with Si, Al or N. It was too low for 12 of them, and sevenfold too low for the richest in Si. It also put two of Ti with Si in the wrong order, among three pairs that differ only in composition. All were of two elements, only one had N, and none had Cu, Ru, Rh, Ir, B, C, O or two transition metals."], "members": [{"member": "20.0 at.% N", "note": "Up to 16 of a cell's light atoms ended within 1.6 Å of another, and so are bonded to each other. Over a quarter of a cell's N has paired, some as closely as in N₂, so it is partly a metal with trapped molecules. Its elements have begun to part, on the scale of the whole cell, so the value may depend on the cell's size. A relaxation stopped early, with forces of up to 0.87 eV/Å and pressures of up to 0.1 GPa.", "r²SCAN": 213.0, "PBEsol": 204.0, "LDA": 205.0}, {"member": "35.0 at.% N", "note": "In r²SCAN, PBEsol and LDA the cells have so few levels near the Fermi level that the extrapolation is doubtful. Above about 300 µΩ·cm, localisation and the functionals' too small gaps matter, so the true value may be far higher. Up to 30 of a cell's light atoms ended within 1.6 Å of another, and so are bonded to each other. Over a quarter of a cell's N has paired, some as closely as in N₂, so it is partly a metal with trapped molecules. Its elements have begun to part, on the scale of the whole cell, so the value may depend on the cell's size. A relaxation stopped early, with forces of up to 0.40 eV/Å and pressures of up to 0.2 GPa.", "r²SCAN": 845.0, "PBEsol": 771.0, "LDA": 777.0}], "agreement": {"margin": 10.0, "all methods": {"on_each_member's_sign": {"agree": 2, "disagree": 0}, "on_each_pair's_order": {"agree": 1, "disagree": 0}}, "PBEsol against r²SCAN": {"on_each_member's_sign": {"agree": 2, "disagree": 0}, "on_each_pair's_order": {"agree": 1, "disagree": 0}, "mean_difference": -41.5, "mean_absolute_difference_as_percent_of_the_mean_size": 7.8, "mean_absolute_difference_in_changes_between_members_as_percent_of_their_mean_size": 10.3}, "LDA against r²SCAN": {"on_each_member's_sign": {"agree": 2, "disagree": 0}, "on_each_pair's_order": {"agree": 1, "disagree": 0}, "mean_difference": -38.0, "mean_absolute_difference_as_percent_of_the_mean_size": 7.2, "mean_absolute_difference_in_changes_between_members_as_percent_of_their_mean_size": 9.5}}}]}